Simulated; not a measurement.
{"formula": "Ba3TeS2", "space_group": "Immm", "property": "refractive index and optical absorption", "method": {"name": "r²SCAN+rVV10 by independent particles, moved to HSE06's gap, without excitons, local fields, phonons or spin–orbit coupling", "program": "dft", "known_error": "In our tests on 54 crystals with direct gaps over 1.2 eV, it missed the refractive index measured below the gap by 3% on average, while Abbe numbers were about a quarter too high, and absorption near the edge was often only half the measured."}, "notes": ["If p, d or f levels of Te form a band edge, spin–orbit coupling mixes them, which can shrink the spread between polarisations.", "The onsets share the error of HSE06's gap. In our tests on 150 semiconductors to which it gave 1 to 4 eV, HSE06 missed the measured gap by 0.3 eV on average, and was up to about 1 eV too narrow in ionic ones.", "Coordinates of k are in the reciprocal axes of the conventional cell.", "The remaining notes are on the crystal's structure and ground state.", "The gap in r²SCAN+rVV10 is typically 20 to 30% too narrow, by our tests.", "With spin–orbit coupling a gap in r²SCAN+rVV10 is usually too narrow, so it needn't be nearer the real one than the gap without."], "caution": "Some of these results are doubtful; see the notes after them.", "structure": {"cell": {"a": 4.641, "b": 6.661, "c": 14.014}, "sites": [["Ba", "2a", 0, 0, 0], ["Ba", "4i", 0, 0, 0.3182], ["Te", "2d", 0.5, 0, 0.5], ["S", "4j", 0.5, 0, 0.165]], "relaxed_in": "r²SCAN+rVV10", "starting_structure": "a calculated one from the Alexandria database"}, "values": {"refractive_index_at_long_wavelengths": 2.2, "electronic_permittivity": 4.84, "refractive_index_at_589_nm": 2.35, "refractive_index_at_589_nm_by_polarisation": {"along a": 2.35, "along b": 2.33, "along c": 2.35}, "birefringence_at_long_wavelengths": 0.009, "birefringence_at_589_nm": 0.019, "abbe_number": null, "onset_of_direct_absorption_at_1_per_μm_eV": 2.72, "onset_above_band_gap_eV": 0.24, "onset_of_direct_absorption_at_10_per_μm_eV": 3.16, "direct_absorption_at_589_nm_per_μm": 0, "efficiency_of_an_ideal_solar_cell_0.5_μm_thick_by_direct_absorption_percent": 7.4}, "ground_state": {"method": "r²SCAN+rVV10", "program": "dft", "energy_above_hull_meV_per_atom": 45, "magnetic_order": "none"}, "notes_on_the_results": {"notes": ["Every transition is moved up by 0.49 eV, which makes the least direct gap 2.72 eV, as in HSE06. The band gap in HSE06 is 2.48 eV, and without phonons nothing is absorbed between the two.", "The transition across r²SCAN+rVV10's least direct gap, at the zone-boundary point k = (0, 0, 1), is allowed: its Kane energy 2|p|²/m is 1.25 eV, as a mean over polarisations (3.7 along a, 0.00 along b and 0.00 along c).", "Some polarisation reaches 1 per μm at 2.72 eV, and at 2.95 eV all of them do, a spread of 0.23 eV. By axis, it is first reached at 2.72 eV along a, 2.95 eV along b and 2.72 eV along c.", "Up to 10 eV, the mean ε₂, smoothed by 0.1 eV, has a peak of 7.6 at 6.5 eV.", "The mean index rises by 0.1592 from 656 to 486 nm, for an Abbe number of 8.5, which doesn't count, since the crystal absorbs at or near those wavelengths.", "Sunlight (AM1.5G) offers 6.5 mA/cm² above the band gap of 2.48 eV, of which a film 500 nm thick on a mirror, with no reflection at its front, absorbs 3.7 by direct transitions. With only the radiative loss of a perfect absorber with that gap, a film's efficiency would be 7.4%.", "Spin–orbit coupling, which is left out, narrows the least direct gap by 0.18 eV, and may move the onsets by as much.", "The remaining notes are on the crystal's structure and ground state.", "Another structure of this formula, one from OQMD in space group P-3m1, lies 18 meV per atom below the crystal."]}, "run_times": {"this_property": ["HSE06 single point with band energies, 2 runs (6 atoms, 48 k-points): 11 s (bands at 1 k-point) and 13 s (bands at 2 k-points) on 16 vCPUs (AMD EPYC).", "r²SCAN+rVV10 single point with independent-particle optics (6 atoms, 72 k-points, 82 bands, k·p interpolation between the k-points): 22 s on 4 vCPUs (AMD EPYC).", "r²SCAN+rVV10 single point with independent-particle optics (6 atoms, 72 k-points, 1 k-point for the optics, 28 empty bands): 16 s on 4 vCPUs (AMD EPYC).", "Together these used 8.9 vCPU-minutes."]}}